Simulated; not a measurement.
{"formula": "PdTeO4", "space_group": "Pbcn", "property": "band gap and magnetic moments under pressure", "method": {"name": "r²SCAN, from cells of slightly less and more volume with the shape and atoms relaxed, at 0 K", "program": "dft", "known_error": "In our tests of r²SCAN on nine mostly stiff crystals without moments, the gap's dE/d ln V was on average 1.0 eV from the measured one and its dE/dP 7 meV per GPa, though a soft crystal's error per GPa can be many times that, and those tests say nothing of a magnet's slopes."}, "notes": ["The slopes leave out spin–orbit coupling, which can change them.", "The remaining notes are on the crystal's structure and ground state.", "r²SCAN can choose the wrong magnetic order, or give one to a crystal that really has none."], "caution": "Some of these results are doubtful; see the notes after them.", "structure": {"cell": {"a": 4.779, "b": 5.655, "c": 10.674}, "sites": [["Pd", "4a", 0, 0, 0], ["Te", "4c", 0, 0.3277, 0.25], ["O", "8d", 0.179, 0.3011, 0.0933], ["O", "8d", 0.243, 0.0648, 0.3207]], "relaxed_in": "r²SCAN", "starting_structure": "a calculated one from the Alexandria database"}, "values": {"gap_slope_with_pressure_meV_per_GPa": -0.1, "gap_slope_with_log_volume_eV": 0.01, "least_direct_gap_slope_with_log_volume_eV": 0.42, "log_moment_slope_with_log_volume": 0.21, "hydrostatic_bulk_modulus_GPa": 164}, "ground_state": {"method": "r²SCAN", "program": "dft", "energy_above_hull_meV_per_atom": 68, "band_gap_eV": 0.27, "band_gap_with_spin_orbit_eV": 0.22, "magnetic_order": "antiferromagnetic"}, "notes_on_the_results": {"notes": ["With 1% less and more volume (steps of 0.01 in ln V), and the shape and atoms relaxed, in the same magnetic order, the pressure changes by +1.68 and −1.60 GPa, which is a bulk modulus of 164 GPa. Each 1% of volume changes a by 0.35%, b by 0.30% and c by 0.35%.", "The r²SCAN gap changes by 0 meV when squeezed and by 0 meV when stretched, so dE/d ln V is 0.01 eV and dE/dP is −0.1 meV per GPa.", "The least direct gap changes by −4 meV when squeezed and by +4 meV when stretched, so its dE/d ln V is 0.42 eV and its dE/dP is −2.6 meV per GPa.", "The integral of the spin density's size, which is 0.28 μB per atom, changes by −0.21% when squeezed and by +0.20% when stretched, so d ln m/d ln V is 0.21.", "A slope of under 1 eV in the volume is within the method's error, so even its sign is unsure.", "The remaining notes are on the crystal's structure and ground state.", "Without a U, the gap in r²SCAN of a compound with moments on an open d shell can be several times too narrow."]}, "run_times": {"this_property": ["r²SCAN relaxation in a fixed cell, 6 runs (24 atoms, 144 k-points, spin-polarised): from 17 s (2 steps) to 2.6 min (1 step) on 16 vCPUs, summing to 6.3 min.", "r²SCAN single point with band energies, 2 runs (24 atoms, 144 k-points, bands at 162 k-points, spin-polarised): 24 s each on 16 vCPUs (AMD EPYC).", "Together these used 1.9 vCPU-hours."]}}